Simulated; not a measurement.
{"formula": "K6BaI8", "space_group": "Fm-3m", "property": "electric field gradients and quadrupole couplings", "method": {"name": "r²SCAN+rVV10", "program": "dft", "known_error": "In our tests on 74 crystals, 83 quadrupole couplings of various elements lay typically 10% from the measured ones, and within 25% four times in five, though small ones can be far off."}, "notes": ["The gradients are for atoms at rest. Vzz is the tensor's principal value of largest size. A coupling is the size of eQVzz/h, for the isotope's tabulated quadrupole moment Q (Stone, IAEA, INDC(NDS)-0833, 2021). A site's number counts its element's sites in the structure's order.", "Spin–orbit coupling is left out, which can move the gradients at and beside I. In our tests it moved some heavy elements' by next to nothing, and Bi's in Bi₂Se₃ by over half.", "The remaining notes are on the crystal's structure and ground state.", "The gap of a halide in r²SCAN+rVV10 is typically 25 to 35% too narrow, by our tests.", "With spin–orbit coupling a gap in r²SCAN+rVV10 is usually too narrow, so it needn't be nearer the real one than the gap without."], "values": {"sites": {"K": {"Vzz_1e21_V_per_m2": 0.039, "asymmetry": 0.24, "isotope": "39K", "quadrupole_coupling_size_MHz": 0.057, "highest_NQR_line_MHz": 0.029}, "Ba": {"Vzz_1e21_V_per_m2": 0.0}, "I1": {"Vzz_1e21_V_per_m2": 0.0}, "I2": {"Vzz_1e21_V_per_m2": -1.14, "asymmetry": 0.0, "Vzz_axis": "along ⟨100⟩ (towards a neighbouring Ba)", "isotope": "127I", "quadrupole_coupling_size_MHz": 18.9, "highest_NQR_line_MHz": 5.67}}}, "structure": {"cell": {"a": 14.025}, "sites": [["K", "24d", 0, 0.25, 0.25], ["Ba", "4a", 0, 0, 0], ["I", "8c", 0.25, 0.25, 0.25], ["I", "24e", 0.2449, 0, 0]], "relaxed_in": "r²SCAN+rVV10", "starting_structure": "a calculated one from the Alexandria database"}, "ground_state": {"method": "r²SCAN+rVV10", "program": "dft", "energy_above_hull_meV_per_atom": 25, "magnetic_order": "none"}, "notes_on_the_results": {"notes": ["By Löwdin's projections, I2's p orbital along the axis of Vzz holds 1.86 electrons, and the two across it 1.89 each on average. These counts move charge from anions to cations, so they compare only between sites with like neighbours, and to about 0.03 electron. In our tests an imbalance of under 0.2 electron followed the gradient poorly."]}, "run_times": {"this_property": ["r²SCAN+rVV10 single point with electric field gradients (15 atoms, 4×4×4 k-mesh): 17 s on 4 vCPUs (AMD EPYC).", "r²SCAN+rVV10 single point (15 atoms, 4×4×4 k-mesh): 24 s on 4 vCPUs (AMD EPYC).", "Together these used 2.7 vCPU-minutes."]}}